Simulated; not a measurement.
{"film": "hydrogenated amorphous silicon carbide (SiC:H) with 42% H", "guest": "Ta", "method": "Plane-wave PAW DFT in our DFT code, at Γ, in fixed periodic cells with one added atom of the guest. Many starts were proposed by a learned potential, and r²SCAN found every structure here, with a cutoff of 330 eV, coarse grids and a held total spin. Energies are single points at those structures, with a free spin and the program's search for lower electronic states, in r²SCAN, r²SCAN+rVV10 and PBEsol at 570 eV, and in HSE06 and DD-PBE0 at 510 eV. (The cutoffs are smooth, and the program's warnings quote their upper ends, 10% higher.) Another method may prefer another site, spin or path than r²SCAN's. DD-PBE0 is PBE0 with 1/ε∞ of exact exchange, here 0.24. A full shell with a wide gap was tested for a magnetic state only in r²SCAN. There is no spin–orbit coupling, and no thermal or zero-point term. A cell's highest filled and lowest empty Kohn–Sham levels are given where they lie at the guest, shifted for its images, which can put them outside the gap.", "cells": "The film is modelled by 5 periodic cells, with no surface, which were chosen from 12 for a low energy and a wide gap. Each was built from chosen groups, with no dangling bond, by Wooten, Winer and Weaire's bond switching on our own rough springs, at a chosen 1.95 g/cm³, so its chemistry is assumed, and a deposited film has more defects. The learned potential PET-MAD-S 1.6 then relaxed each, with or without a brief anneal, and kept whichever of 70 or more local disturbances lowered it, and r²SCAN+rVV10 relaxed it to zero stress. This record uses 3 of them.", "check_against_measurements": "We found no measured energy of solution or charge level to check these against. Ten ions' bonds in silica, two silicate glasses and As₂Se₃ were a mean of 3.7% from those in X-ray absorption, and mostly too long, which missed our mark of 3%. The measured ions have compensating charges nearby, which these lack, and six are in a glass of another composition.", "known_errors": "Cells scatter by a median 0.14 eV, and in 10 trials another seed's first search moved the stablest energy by a mean of 0.15 eV (each about 6% of a typical one), and at worst by 0.65 eV. In cells four times as large, 9 energies at charge +1 moved by a mean of 0.02 eV (about 1%), 16 at +2 by 0.10 eV (2%), and 10 at higher charges by 0.25 eV (5%), and at worst by 0.53 eV. About a tenth of charged sites have a potential that is centred away from the guest, and can be further off. VASP's r²SCAN, at the same structures, differed from 21 energies of solution by a mean of 0.04 eV (1.5%). A search twice as hard found a site over 0.1 eV lower for 16 of 81 charges, and ended that much higher for 3. Real films have rarer and deeper sites, and other defects, than a few small cells do, and their density may differ.", "film_alone": {"atoms_in_a_cell": {"Si": 40, "C": 44, "H": 60}, "density_g_per_cm3": 1.98, "r²SCAN_permittivity_at_Γ_as_a_median_of_three_cells": {"static": 5.76, "optical": 4.25}, "gap_at_Γ_eV": {"r²SCAN": 3.09, "r²SCAN+rVV10": 3.06, "PBEsol": 2.67, "HSE06": 3.7, "DD-PBE0": 4.37}}, "definitions": "An energy of solution is that of moving one atom from its own crystal (bcc Ta, relaxed in each semilocal method on a dense mesh), or from the vacuum, to the lowest site found in a cell. Any electrons go to or from the middle of that method's gap. A real contact sets another Fermi level, and each eV higher adds the charge × 1 eV, so a negative energy needn't mean that the metal dissolves. A charge is the whole cell's, and needn't be the guest's oxidation state. Its images are corrected by Kumagai and Oba's scheme. Charges from 0 to +3 were tried. A learned potential relaxed over 100 starts in a cell, in its voids and its bonds, and at each charge r²SCAN relaxed the lowest few and some others. The guest replaces no atom, so a slow reaction with the film could end lower. A charge has values only if r²SCAN leaves no loose electron, hole or spin in the film in at least half of the cells, though the film's own bonds may take up or give a pair of electrons. A level under 0 or over the gap lies in a band. Two of the film's atoms count as bonded up to 0.33 Å over their covalent radii's sum, unless both are Si, Ge, B or P and they share two or more N, O or C neighbours. A bond is listed as broken or made only if their distance also changes by over 0.5 Å, and a metal's contacts with metals, Si or Ge aren't listed.", "stablest_charge_at_mid-gap": {"r²SCAN": "0", "r²SCAN+rVV10": "0", "PBEsol": "0", "HSE06": "0", "DD-PBE0": "0"}, "its_mean_energy_of_solution_eV": {"from_its_crystal": {"r²SCAN": 2.48, "r²SCAN+rVV10": 2.43, "PBEsol": 2.56}, "from_the_free_atom": {"r²SCAN": -5.44, "r²SCAN+rVV10": -5.87, "PBEsol": -6.37, "HSE06": -4.96, "DD-PBE0": -4.98}}, "references'_moments_μB": {"the_free_atom": 3.0}, "mean_charge_levels_over_the_valence_edge_eV": {"r²SCAN": {"+3/+2": -0.77, "+2/+1": -0.15, "+1/0": 1.23}, "r²SCAN+rVV10": {"+3/+2": -0.75, "+2/+1": -0.16, "+1/0": 1.2}, "PBEsol": {"+3/+2": -0.68, "+2/+1": -0.31, "+1/0": 1.09}, "HSE06": {"+3/+2": -0.38, "+2/+1": 0.2, "+1/0": 1.62}, "DD-PBE0": {"+3/+2": -0.05, "+2/+1": 0.52, "+1/0": 1.95}}, "methods_agree_on": {"the_stablest_charge": true, "the_sign_from_its_crystal": true, "the_sign_from_the_free_atom": true}, "by_charge": {"0": {"mean_from_its_crystal_eV": {"r²SCAN": 2.48, "r²SCAN+rVV10": 2.43, "PBEsol": 2.56}, "mean_from_the_free_atom_eV": {"r²SCAN": -5.44, "r²SCAN+rVV10": -5.87, "PBEsol": -6.37, "HSE06": -4.96, "DD-PBE0": -4.98}, "r²SCAN_lowest_sites": {"cell 1": {"from_its_crystal_eV": 3.02, "film's_bonds_changed": {"broken": {"C–H": 1}}, "neighbours_Å": "H 1.77, H 1.80, H 1.85, C 2.38, C 2.50, Si 2.72", "cell's_moment_μB": 1.0, "guest's_Hirshfeld_moment_μB": 0.63, "highest_filled_level": {"over_the_film's_valence_edge_eV": 1.0, "share_on_the_guest": 0.42}, "lowest_empty_level": {"over_the_film's_valence_edge_eV": 2.26, "share_on_the_guest": 0.3}, "atoms_within_3.6_Å_of_the_guest_xyz": "H 1.30 -0.50 1.10; H 0.61 1.35 1.03; H 1.63 -0.55 -0.70; C -0.38 -2.34 0.19; Si 0.92 -0.34 -2.20; C -2.05 1.28 -0.63; H -1.86 1.73 0.35; Si -0.76 1.77 -1.92; Si 0.59 2.75 -0.20; H 2.81 0.51 0.72; Si -2.90 -0.42 -0.51; C -2.81 -1.30 1.22; Si -1.40 -2.58 1.70; Si -1.72 -2.90 -1.01; C -2.49 -1.47 -2.05; H 0.42 -1.74 3.06"}, "cell 2": {"from_its_crystal_eV": 1.75, "film's_bonds_changed": {"broken": {"Si–C": 3}, "made": {"Si–Si": 1}}, "neighbours_Å": "H 1.89, C 2.08, C 2.15, C 2.21, Si 2.41", "cell's_moment_μB": 1.0, "guest's_Hirshfeld_moment_μB": 0.71, "highest_filled_level": {"over_the_film's_valence_edge_eV": 1.02, "share_on_the_guest": 0.54}, "lowest_empty_level": {"over_the_film's_valence_edge_eV": 2.41, "share_on_the_guest": 0.36}, "atoms_within_3.6_Å_of_the_guest_xyz": "H -0.43 1.74 0.59; C -1.25 -1.64 0.22; C -0.23 1.04 -1.87; C 1.89 0.53 1.03; H -1.88 -1.29 -0.62; Si 2.16 -1.05 0.12; Si 0.95 2.05 1.28; H -0.41 -0.43 3.04; H -2.24 2.25 -0.55; Si -0.84 -0.15 -3.17; Si 1.46 1.53 -2.52; Si -1.43 2.53 -1.77; H -1.73 0.70 2.88; Si -0.69 -3.34 -0.38; Si -2.41 -1.82 1.65"}, "cell 3": {"from_its_crystal_eV": 2.67, "film's_bonds_changed": {"broken": {"Si–C": 2, "C–H": 1}, "made": {"Si–H": 1}}, "neighbours_Å": "C 2.05, C 2.25, H 2.27, C 2.27, H 2.35, Si 2.42", "cell's_moment_μB": 1.0, "guest's_Hirshfeld_moment_μB": 0.45, "highest_filled_level": {"over_the_film's_valence_edge_eV": 1.11, "share_on_the_guest": 0.31}, "lowest_empty_level": {"over_the_film's_valence_edge_eV": 1.99, "share_on_the_guest": 0.27}, "atoms_within_3.6_Å_of_the_guest_xyz": "C 0.46 0.87 1.80; C -0.35 0.22 -2.21; H 1.69 -1.47 -0.37; C -1.60 1.62 0.00; H 0.86 -1.64 1.44; Si 1.55 1.72 -0.72; H -1.10 -2.16 1.02; Si -1.84 0.94 1.67; H -0.49 -0.82 -2.55; Si 2.69 -0.31 -0.59; Si -2.06 0.88 -1.64; H -2.24 -1.48 -0.94; Si 0.78 -0.72 2.65; C -2.96 -0.68 -1.16; Si -1.90 -1.91 2.28; Si 1.12 2.60 2.14"}}}, "+1": {"mean_from_its_crystal_eV": {"r²SCAN": 2.8, "r²SCAN+rVV10": 2.75, "PBEsol": 2.81}, "mean_from_the_free_atom_eV": {"r²SCAN": -5.12, "r²SCAN+rVV10": -5.55, "PBEsol": -6.12, "HSE06": -4.73, "DD-PBE0": -4.75}, "r²SCAN_lowest_sites": {"cell 1": {"from_its_crystal_eV": 3.29, "charge_correction_in_that_eV": 0.26, "film's_bonds_changed": {"broken": {"Si–H": 1, "C–H": 1}}, "neighbours_Å": "H 1.75, H 1.75, H 1.89, C 2.22, C 2.40, Si 2.73, C 2.77", "cell's_moment_μB": 0, "lowest_empty_level": {"over_the_film's_valence_edge_eV": 1.56, "share_on_the_guest": 0.27}, "atoms_within_3.6_Å_of_the_guest_xyz": "H 1.34 -0.10 1.12; H 0.04 1.14 1.33; H 1.73 -0.31 -0.71; C 0.02 -2.22 0.19; C -1.74 1.49 -0.70; Si 1.19 -0.04 -2.21; H -1.58 1.94 0.28; Si -2.65 -0.19 -0.62; C -2.32 -1.00 1.14; Si -0.48 1.96 -1.99; Si 0.92 2.91 -0.21; Si -1.00 -2.42 1.71; Si -1.34 -2.72 -1.04; C -2.11 -1.26 -2.07; H 3.14 0.58 0.59; H 0.78 -1.54 3.04"}, "cell 2": {"from_its_crystal_eV": 2.35, "charge_correction_in_that_eV": 0.3, "film's_bonds_changed": {"broken": {"Si–C": 3}, "made": {"Si–Si": 1}}, "neighbours_Å": "H 1.86, C 2.05, C 2.06, C 2.22, Si 2.45", "cell's_moment_μB": 0, "lowest_empty_level": {"over_the_film's_valence_edge_eV": 0.92, "share_on_the_guest": 0.5}, "atoms_within_3.6_Å_of_the_guest_xyz": "H -0.45 1.60 0.83; C -0.13 0.89 -1.84; C -1.10 -1.72 0.22; C 1.91 0.45 1.04; H -1.72 -1.37 -0.63; Si 2.18 -1.11 0.14; Si 1.03 1.98 1.36; H -2.15 2.12 -0.50; H -0.33 -0.52 3.06; Si -1.35 2.43 -1.72; Si -0.78 -0.28 -3.17; Si 1.57 1.43 -2.51; H -1.66 0.62 2.92; Si -2.31 -1.91 1.65; Si -0.62 -3.46 -0.37; H -2.62 -0.66 2.36"}, "cell 3": {"from_its_crystal_eV": 2.75, "charge_correction_in_that_eV": 0.21, "film's_bonds_changed": {"broken": {"Si–C": 4}, "made": {"Si–Si": 1, "Si–C": 1}}, "neighbours_Å": "C 2.04, C 2.11, C 2.12, C 2.17, Si 2.59", "cell's_moment_μB": 0, "highest_filled_level": {"over_the_film's_valence_edge_eV": -0.15, "share_on_the_guest": 0.14}, "lowest_empty_level": {"over_the_film's_valence_edge_eV": 1.58, "share_on_the_guest": 0.43}, "atoms_within_3.6_Å_of_the_guest_xyz": "C 0.99 -0.35 1.75; C 1.87 0.40 -0.89; C -2.05 -0.31 -0.43; C -0.21 2.08 0.58; Si 1.10 2.22 -0.75; Si -1.51 -2.09 -0.39; Si 2.54 -0.39 0.69; Si 0.76 1.49 2.13; H -0.34 -0.28 -2.84; H 1.16 -2.74 0.05; Si -3.09 0.15 0.99; Si -2.60 0.39 -2.03; C -1.14 0.39 -3.21; H 3.02 -1.75 0.50"}}}, "+2": {"mean_from_its_crystal_eV": {"r²SCAN": 4.49, "r²SCAN+rVV10": 4.44, "PBEsol": 4.46}, "mean_from_the_free_atom_eV": {"r²SCAN": -3.42, "r²SCAN+rVV10": -3.86, "PBEsol": -4.47, "HSE06": -3.08, "DD-PBE0": -3.08}, "r²SCAN_lowest_sites": {"cell 1": {"from_its_crystal_eV": 4.75, "charge_correction_in_that_eV": 1.05, "film's_bonds_changed": {"broken": {"C–H": 1}}, "neighbours_Å": "H 1.75, H 1.90, H 2.09, C 2.11, C 2.38, Si 2.65, C 2.66", "cell's_moment_μB": 1.0, "guest's_Hirshfeld_moment_μB": 0.61, "highest_filled_level": {"over_the_film's_valence_edge_eV": -0.9, "share_on_the_guest": 0.33}, "lowest_empty_level": {"over_the_film's_valence_edge_eV": 0.19, "share_on_the_guest": 0.33}, "atoms_within_3.6_Å_of_the_guest_xyz": "H 0.97 0.26 1.44; H 1.77 -0.21 -0.67; H 1.01 1.83 0.17; C 0.07 -2.09 0.24; C -1.60 1.63 -0.66; Si 1.29 0.14 -2.18; H -1.42 2.11 0.31; Si -2.58 -0.03 -0.58; C -2.24 -0.84 1.18; Si -0.41 2.11 -2.01; Si -0.95 -2.27 1.78; Si -1.29 -2.58 -1.01; C -2.03 -1.09 -2.03; H 3.21 0.68 0.56; H 0.84 -1.37 3.08; Si 1.07 3.35 -0.16; C 0.56 -1.18 -3.31; Si 1.56 -3.21 0.08"}, "cell 2": {"from_its_crystal_eV": 4.44, "charge_correction_in_that_eV": 1.04, "film's_bonds_changed": {"broken": {"Si–C": 3}, "made": {"Si–Si": 1}}, "neighbours_Å": "H 1.86, C 2.05, C 2.05, C 2.22, Si 2.45", "cell's_moment_μB": 1.0, "atoms_within_3.6_Å_of_the_guest_xyz": "H -0.44 1.61 0.82; C -0.12 0.88 -1.85; C -1.10 -1.72 0.24; C 1.92 0.47 1.01; H -1.73 -1.37 -0.61; Si 2.18 -1.11 0.14; Si 1.03 2.00 1.34; H -2.15 2.09 -0.50; H -0.30 -0.53 3.05; Si -1.36 2.40 -1.72; Si -0.78 -0.30 -3.17; Si 1.57 1.40 -2.52; H -1.63 0.61 2.90; Si -2.30 -1.93 1.68; Si -0.63 -3.45 -0.36"}, "cell 3": {"from_its_crystal_eV": 4.3, "charge_correction_in_that_eV": 0.99, "film's_bonds_changed": {"broken": {"Si–C": 4}, "made": {"Si–Si": 1, "Si–C": 1}}, "neighbours_Å": "C 2.03, C 2.08, C 2.10, C 2.11", "cell's_moment_μB": 1.0, "guest's_Hirshfeld_moment_μB": 0.19, "lowest_empty_level": {"over_the_film's_valence_edge_eV": 0.12, "share_on_the_guest": 0.19}, "atoms_within_3.6_Å_of_the_guest_xyz": "C 0.98 -0.46 1.71; C -0.16 2.00 0.56; C 1.86 0.33 -0.92; C -2.01 -0.47 -0.42; Si 1.15 2.15 -0.79; Si 2.54 -0.49 0.64; Si 0.79 1.39 2.14; Si -1.68 -2.25 -0.40; H -0.26 -0.37 -2.84; H 1.18 -2.83 0.02; Si -3.07 0.03 1.01; Si -2.55 0.25 -2.06; C -1.07 0.27 -3.21; Si -1.53 2.64 1.79; H 3.00 -1.85 0.39"}}}, "+3": {"mean_from_its_crystal_eV": {"r²SCAN": 6.8, "r²SCAN+rVV10": 6.72, "PBEsol": 6.48}, "mean_from_the_free_atom_eV": {"r²SCAN": -1.11, "r²SCAN+rVV10": -1.58, "PBEsol": -2.45, "HSE06": -0.85, "DD-PBE0": -0.85}, "r²SCAN_lowest_sites": {"cell 1": {"from_its_crystal_eV": 7.16, "charge_correction_in_that_eV": 2.37, "film's_bonds_changed": {"broken": {"C–H": 1}}, "neighbours_Å": "H 1.75, H 1.94, H 2.05, C 2.10, C 2.31, C 2.49, Si 2.63", "cell's_moment_μB": 0, "lowest_empty_level": {"over_the_film's_valence_edge_eV": -0.95, "share_on_the_guest": 0.36}, "atoms_within_3.6_Å_of_the_guest_xyz": "H 0.67 0.50 1.54; H 1.75 -0.34 -0.77; H 1.13 1.71 -0.02; C 0.17 -2.10 0.11; C -1.53 1.57 -0.75; H -1.36 2.05 0.23; C -2.10 -0.84 1.06; Si 1.34 0.09 -2.26; Si -2.53 -0.08 -0.71; Si -0.84 -2.31 1.68; Si -0.37 2.11 -2.11; Si -1.21 -2.63 -1.11; C -1.96 -1.13 -2.14; H 3.32 0.57 0.41; H 0.95 -1.42 3.00; Si 1.17 3.31 -0.27"}, "cell 2": {"from_its_crystal_eV": 6.61, "charge_correction_in_that_eV": 2.21, "film's_bonds_changed": {"broken": {"Si–C": 2, "Si–H": 2}, "made": {"Si–C": 1}}, "neighbours_Å": "H 1.73, H 1.73, C 2.00, H 2.02, H 2.31, C 2.44", "cell's_moment_μB": 0, "lowest_empty_level": {"over_the_film's_valence_edge_eV": -0.33, "share_on_the_guest": 0.27}, "atoms_within_3.6_Å_of_the_guest_xyz": "H 0.12 1.46 0.91; H -0.32 -1.54 0.73; C -1.90 0.46 -0.41; H 1.14 -1.42 -0.89; H 0.43 1.94 -1.17; C 2.34 0.59 0.33; Si -0.87 0.26 2.30; H 2.04 1.43 -0.31; H 2.00 0.75 1.36; Si 2.56 -1.18 -0.24; C -0.36 2.55 -1.65; Si -1.88 1.50 -1.99; H 1.93 -1.66 2.00; Si -2.99 -1.12 -0.70; Si -2.64 1.92 0.79; C -1.69 1.92 2.47; H 1.73 0.04 3.12; H -1.68 0.57 -3.11"}, "cell 3": {"from_its_crystal_eV": 6.65, "charge_correction_in_that_eV": 2.32, "film's_bonds_changed": {"broken": {"Si–C": 4}, "made": {"Si–Si": 1, "Si–C": 1}}, "neighbours_Å": "C 2.01, C 2.04, C 2.09, C 2.13", "cell's_moment_μB": 0, "lowest_empty_level": {"over_the_film's_valence_edge_eV": -0.73, "share_on_the_guest": 0.13}, "atoms_within_3.6_Å_of_the_guest_xyz": "C 0.94 -0.57 1.68; C -0.13 1.94 0.59; C 1.86 0.28 -0.91; C -1.98 -0.72 -0.33; Si 1.19 2.10 -0.77; Si 0.80 1.29 2.18; Si 2.52 -0.58 0.62; H -0.11 -0.42 -2.73; Si -1.89 -2.47 -0.30; H 1.16 -2.92 0.04; Si -2.47 0.09 -2.01; Si -3.07 -0.11 1.10; C -0.97 0.15 -3.12; Si -1.52 2.54 1.85; H 2.96 -1.92 0.28"}}}}, "doubts": ["Some of these results are doubtful; see the notes after them."], "notes_on_the_results": {"doubts": ["No lower charge than the stablest was tried.", "At charge +1, the cells' sites rank quite differently in PBEsol than in r²SCAN, so the mean there is probably too high, and its levels unsure.", "At charge +2 in cell 2, in r²SCAN, r²SCAN+rVV10, PBEsol, HSE06 and DD-PBE0, a hole lies in the film, or in a new bond between its anions.", "At charge +3 in cell 2, in PBEsol, a hole lies in the film, or in a new bond between its anions."]}, "run_times": ["the guest's starting places, by geometry alone, 3 runs: 12 to 20 s each on 4 vCPUs (AMD EPYC 9755).", "relaxations with a learned potential, and not DFT, 24 runs (145 atoms): 4 to 25 s each on one shared H100.", "relaxations at each charge, in r²SCAN at the searches' cutoff, in our DFT code, 3 runs (145 atoms): 167 to 219 s each on one H100.", "single points in r²SCAN, then r²SCAN+rVV10, then PBEsol, with the search for lower states, in our DFT code, 15 runs (144 to 145 atoms): 31 to 373 s each on 8 vCPUs (AMD EPYC, AMD EPYC 9755).", "single points in HSE06, then DD-PBE0, with the search for lower states, in our DFT code, 3 runs (144 atoms): 13 to 19 s each on one H200.", "single points in HSE06, then DD-PBE0, with the search for lower states, in our DFT code, 12 runs (145 atoms): 23 to 41 s each on one H100.", "relaxations of the film with the guest taken out, in r²SCAN at the searches' cutoff, in our DFT code, 3 runs (144 atoms): 321 to 608 s each on 4 vCPUs (AMD EPYC 9755).", "single points in r²SCAN, with the search for lower states, in our DFT code, 3 runs (144 atoms): 53 to 203 s each on 8 vCPUs (AMD EPYC 9755).", "relaxations at each charge, in r²SCAN at the searches' cutoff, in our DFT code, 2 runs (145 atoms): 1,045 to 1,289 s each on 4 vCPUs (AMD EPYC 9755).", "the free atom in r²SCAN, in our DFT code (1 atoms): 185 s on 8 vCPUs (Intel Xeon).", "the free atom in r²SCAN+rVV10, in our DFT code (1 atoms): 312 s on 8 vCPUs (Intel Xeon).", "the free atom in PBEsol, in our DFT code (1 atoms): 91 s on 8 vCPUs (AMD EPYC).", "the free atom in HSE06, in our DFT code (1 atoms): 146 s on 8 vCPUs (AMD EPYC).", "the free atom in DD-PBE0, in our DFT code (1 atoms): 262 s on 8 vCPUs (Intel Xeon).", "the guest's own crystal, relaxed in r²SCAN, in our DFT code (1 atoms): 25 s on 8 vCPUs (Intel Xeon).", "the guest's own crystal, relaxed in r²SCAN+rVV10, in our DFT code (1 atoms): 25 s on 8 vCPUs (Intel Xeon).", "the guest's own crystal, relaxed in PBEsol, in our DFT code (1 atoms): 19 s on 8 vCPUs (AMD EPYC)."]}